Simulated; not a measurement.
{"formula": "La7MgNi2", "space_group": "P4/mbm", "property": "electric field gradients and quadrupole couplings", "method": {"name": "r²SCAN", "program": "our DFT code", "known_error": "In our tests on 74 crystals, 83 quadrupole couplings of various elements lay typically 10% from the measured ones, and within 25% four times in five, though small ones can be far off."}, "notes": ["The gradients are for atoms at rest. Vzz is the tensor's principal value of largest size. A coupling is the size of eQVzz/h, for the isotope's tabulated quadrupole moment Q (Stone, IAEA, INDC(NDS)-0833, 2021). A site's number counts its element's sites in the structure's order.", "The gradient at Ni is less sure than the known error says. In our repeats of gradients over 0.3 × 10²¹ V/m² that passed our other checks, our DFT code's and VASP's sizes differed by over a quarter at 17 of 48 sites of Ni and 12 of 44 of Ir, against 4% of all others."], "caution": "Some of these results are doubtful; see the notes after them.", "values": {"sites": {"La1": {"Vzz_1e21_V_per_m2": 12.4, "asymmetry": 0.02, "Vzz_axis": "at right angles to c", "isotope": "139La", "quadrupole_coupling_size_MHz": 61.5, "highest_NQR_line_MHz": 13.2}, "La2": {"Vzz_1e21_V_per_m2": -1.87, "asymmetry": 0.1, "Vzz_axis": "at right angles to c (towards a neighbouring Ni)", "isotope": "139La", "quadrupole_coupling_size_MHz": 9.3, "highest_NQR_line_MHz": 1.99}, "La3": {"Vzz_1e21_V_per_m2": -6.53, "asymmetry": 0.81, "Vzz_axis": "at right angles to c", "isotope": "139La", "quadrupole_coupling_size_MHz": 32.5, "highest_NQR_line_MHz": 6.48}, "Mg": {"Vzz_1e21_V_per_m2": 0.17, "asymmetry": 0.0, "isotope": "25Mg", "quadrupole_coupling_size_MHz": 0.803, "highest_NQR_line_MHz": 0.241}, "Ni": {"Vzz_1e21_V_per_m2": 6.26, "asymmetry": 0.48, "isotope": "61Ni", "quadrupole_coupling_size_MHz": 24.5, "highest_NQR_line_MHz": 12.7}}}, "structure": {"cell": {"a": 12.666, "c": 3.838}, "sites": [["La", "2c", 0, 0.5, 0.5], ["La", "4g", 0.1752, 0.6752, 0], ["La", "8j", 0.0691, 0.2174, 0.5], ["Mg", "2a", 0, 0, 0], ["Ni", "4g", 0.3765, 0.8765, 0]], "relaxed_in": "r²SCAN", "starting_structure": "a guess, made by putting other elements into another crystal's structure, and relaxing or resizing it with learned potentials"}, "ground_state": {"method": "r²SCAN", "program": "our DFT code", "energy_above_hull_meV_per_atom": 17, "magnetic_order": "none"}, "notes_on_the_results": {"notes": ["At La2, a coarser mesh of k-points changes the gradient by 6%.", "At Mg and Ni, a coarser mesh of k-points may change the gradient by up to a quarter, or by 0.04 × 10²¹ V/m² where it is small.", "Where the asymmetry is near 1, Vzz's sign and axis say little."]}, "run_times": {"this_property": ["Our DFT code, r²SCAN single point with electric field gradients, 2 runs (20 atoms): 17 s (144 k-points) and 36 s (324 k-points) on 16 vCPUs (AMD EPYC)."]}}